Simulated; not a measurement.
{"material": "amorphous BeO on monolayer MoTe₂", "family": "amorphous insulators on monolayer channels", "design": {"channel": "MoTe2", "host": "Be", "guest": null, "share": 0.2, "nitrogen": 0}, "what": "one periodic stack of amorphous BeO and monolayer MoTe₂, with two interfaces", "formula": "Be104Mo12H8O108Te24", "method": "A stack is periodic, with one perfect trigonal prismatic sheet of 12 formula units between the two faces of a film of the insulator. The film was melted and quenched alone by the learned potential PET-MAD, with every mass set to 25 u, and four hydrogens on each face, which extra anions balance (two H₂O in an oxide). Restraints kept it within 21 Å, the anions apart, and each hydrogen on an anion near its face. That potential, with D3's dispersion, laid the sheet on the film and set the stack's height. Then r²SCAN+rVV10 relaxed its atoms for up to about eight steps at Γ, and r²SCAN at one other k-point lined up the sheet and the film's middle by the potentials at their atoms. The insulator's edges are medians over 6 cells of the glass alone, which PET-MAD quenched and r²SCAN relaxed. They are from PBE0 with 1/ε∞ of exact exchange, in one snapshot of PET-MAD's zero-point and 300 K vibrations. The sheet is cut from the 2H crystal, as r²SCAN+rVV10 relaxes that. Its edges are the free sheet's in HSE06, each moved as spin–orbit coupling moves r²SCAN's. The code is our DFT code, but for the crystal, the spin–orbit shifts and the glass's ε∞, which are VASP's.", "check_against_measurements": {"summary": "This method failed its check, against 20 barriers for holes by photoemission on MoS₂ and WS₂ of one or more layers. A change of insulator was 1.31 eV off (root mean square), where 0.5 was allowed and predicting no change gives 1.28. The values were 1.0 eV off, and the worst, one each of TiO₂ and ZnO, 2.5 eV. Three changes of channel on silica were 0.95 eV off, against 0.57. Six conduction edges by internal photoemission were from 0.4 eV too low to 1.4 eV too high. These figures are from before hydrogen was tethered to the anions in the melt. The channel's gap, which the barrier for electrons subtracts, is unchecked, as are the density, the permittivity and the bonds.", "properties": {}}, "caveats": ["The barriers rest on the dipoles of the film's faces, which the potential and the assumed amount of hydrogen set, and the standard errors leave that out. The potential feels no long-range field, and nothing keeps a film unpolarised. So a stack's barriers are for the film's middle, between faces whose own can differ by 2 eV. An insulator that is grown on a sheet may meet it quite differently, and its screening of the sheet's gap isn't included.", "A stack has a gap if r²SCAN gives it over 0.3 eV at its one k-point. The others are averaged in, and the mean is unsound if they are the majority.", "By our own rule, a cell is partly crystallised if its cations' strongest Bragg peak is over half a perfect crystal's. Glassy ones have 0.15 to 0.4 of it, and some lie between.", "The hybrid's gaps of these glasses can miss those of real films by about 2 eV either way. Silica's is 9.9 eV against a measured 8.9 (Afanas'ev and Stesmans, 2000).", "The quick quench leaves defects in some films, such as molecules of water, or silicon with under four anions."], "this_stack": {"electron_barrier_ev": 3.366, "hole_barrier_ev": 3.596, "r2scan_gap_at_one_k_point_ev": 1.521}, "mean_of_all_stacks": {"electron_barrier_ev": 3.506, "hole_barrier_ev": 3.456, "percent_with_a_gap": 100.0}, "partly_crystallised": false, "strongest_bragg_peak_of_the_cations": 0.135, "closest_pair_across_without_hydrogen": {"atoms": "Te–O", "angstrom": 3.04}, "hydrogens_on_no_anion": 0, "oxygens_with_two_or_more_hydrogens": 1, "quench_ps": 15.0, "structure_from_learned_potential": {"lattice_angstrom": [[12.271, 0.0, 0.0], [-6.135, 10.627, 0.0], [0.0, 0.0, 25.367]], "sites_fractional": [["Mo", 0.1509, 0.6435, 0.0653], ["Te", 0.8139, 0.3067, 0.9962], ["Te", 0.8161, 0.3078, 0.1368], ["Mo", 0.3165, 0.9746, 0.0655], ["Te", 0.9828, 0.6403, 0.9944], ["Te", 0.984, 0.6438, 0.1353], ["Mo", 0.1503, 0.1423, 0.0645], ["Te", 0.8154, 0.8081, 0.9944], ["Te", 0.8169, 0.8086, 0.1358], ["Mo", 0.317, 0.4752, 0.0652], ["Te", 0.9825, 0.1417, 0.9944], ["Te", 0.9838, 0.1409, 0.1355], ["Mo", 0.4826, 0.8087, 0.0663], ["Te", 0.1498, 0.4754, 0.9947], ["Te", 0.1511, 0.4766, 0.1352], ["Mo", 0.4839, 0.3086, 0.0661], ["Te", 0.1507, 0.9751, 0.994], ["Te", 0.1486, 0.9749, 0.1349], ["Mo", 0.6502, 0.641, 0.0657], ["Te", 0.3183, 0.3092, 0.9946], ["Te", 0.316, 0.3082, 0.1358], ["Mo", 0.8162, 0.9751, 0.0654], ["Te", 0.4838, 0.6426, 0.9952], ["Te", 0.4834, 0.6413, 0.1363], ["Mo", 0.649, 0.1406, 0.0665], ["Te", 0.3174, 0.8088, 0.9947], ["Te", 0.3162, 0.8089, 0.1377], ["Mo", 0.8158, 0.475, 0.066], ["Te", 0.4837, 0.1417, 0.9953], ["Te", 0.482, 0.1408, 0.1368], ["Mo", 0.9828, 0.8087, 0.0643], ["Te", 0.6498, 0.4746, 0.9949], ["Te", 0.6494, 0.4745, 0.1376], ["Mo", 0.9827, 0.3082, 0.0655], ["Te", 0.6489, 0.9749, 0.9954], ["Te", 0.6501, 0.9748, 0.1369], ["O", 0.258, 0.0298, 0.4942], ["O", 0.7204, 0.5738, 0.3689], ["O", 0.3436, 0.7825, 0.6785], ["O", 0.2985, 0.9404, 0.7371], ["O", 0.4352, 0.6807, 0.3885], ["O", 0.5992, 0.1411, 0.6454], ["Be", 0.0172, 0.0518, 0.4443], ["O", 0.1183, 0.9618, 0.7849], ["O", 0.6796, 0.3198, 0.3818], ["O", 0.9857, 0.0015, 0.3162], ["Be", 0.354, 0.2515, 0.6548], ["Be", 0.9303, 0.0681, 0.3518], ["Be", 0.2061, 0.573, 0.3453], ["O", 0.5522, 0.1836, 0.3091], ["Be", 0.1317, 0.9169, 0.4754], ["O", 0.2488, 0.9296, 0.6033], ["O", 0.7697, 0.1944, 0.4359], ["Be", 0.3556, 0.8546, 0.7318], ["O", 0.4201, 0.0888, 0.3913], ["Be", 0.5302, 0.1256, 0.5036], ["Be", 0.5322, 0.6585, 0.5857], ["O", 0.595, 0.3981, 0.8137], ["Be", 0.0216, 0.7075, 0.4786], ["Be", 0.1225, 0.171, 0.6881], ["Be", 0.4822, 0.1184, 0.7902], ["Be", 0.5791, 0.9108, 0.4878], ["O", 0.6118, 0.5698, 0.6315], ["Be", 0.226, 0.9333, 0.2997], ["Be", 0.16, 0.875, 0.7575], ["O", 0.1785, 0.2124, 0.2923], ["O", 0.9635, 0.7868, 0.3532], ["O", 0.8071, 0.1243, 0.8112], ["O", 0.2942, 0.2005, 0.4183], ["Be", 0.504, 0.0615, 0.603], ["Be", 0.9027, 0.2676, 0.4489], ["O", 0.7607, 0.31, 0.8004], ["O", 0.8032, 0.1542, 0.6898], ["O", 0.8701, 0.6165, 0.6809], ["Be", 0.8355, 0.5178, 0.2828], ["Be", 0.6886, 0.8657, 0.6791], ["Be", 0.0901, 0.3697, 0.3578], ["Be", 0.625, 0.9712, 0.3361], ["Be", 0.9681, 0.4815, 0.4782], ["O", 0.0236, 0.3071, 0.2497], ["O", 0.5695, 0.0677, 0.8122], ["O", 0.072, 0.7351, 0.7486], ["O", 0.2111, 0.343, 0.4908], ["Be", 0.7804, 0.532, 0.4633], ["O", 0.1256, 0.8115, 0.4337], ["Be", 0.3674, 0.7223, 0.4347], ["Be", 0.9456, 0.3761, 0.2814], ["Be", 0.375, 0.0737, 0.7149], ["O", 0.1169, 0.5632, 0.6967], ["O", 0.9202, 0.5736, 0.341], ["O", 0.2676, 0.5223, 0.6438], ["Be", 0.9051, 0.8607, 0.3292], ["O", 0.9175, 0.4691, 0.2479], ["Be", 0.1467, 0.4898, 0.7506], ["O", 0.3747, 0.1565, 0.8082], ["O", 0.1446, 0.6297, 0.3862], ["O", 0.405, 0.4021, 0.7971], ["O", 0.8314, 0.8809, 0.4879], ["Be", 0.398, 0.3349, 0.3983], ["Be", 0.2265, 0.0985, 0.7988], ["Be", 0.4449, 0.9762, 0.4183], ["Be", 0.3005, 0.4414, 0.681], ["O", 0.926, 0.913, 0.58], ["Be", 0.5613, 0.7619, 0.4264], ["Be", 0.5605, 0.5023, 0.8042], ["Be", 0.5795, 0.73, 0.7963], ["Be", 0.3919, 0.5223, 0.7586], ["Be", 0.945, 0.9697, 0.6356], ["Be", 0.593, 0.2402, 0.6846], ["Be", 0.9207, 0.6697, 0.7392], ["O", 0.2377, 0.6858, 0.5939], ["O", 0.359, 0.9363, 0.3038], ["Be", 0.2597, 0.3337, 0.7822], ["O", 0.1414, 0.4749, 0.5529], ["Be", 0.2957, 0.0909, 0.3872], ["Be", 0.5306, 0.2298, 0.3705], ["Be", 0.9184, 0.8136, 0.4672], ["Be", 0.7216, 0.3048, 0.4399], ["O", 0.444, 0.5175, 0.7028], ["Be", 0.7162, 0.6476, 0.5907], ["Be", 0.8785, 0.406, 0.7601], ["O", 0.9943, 0.3534, 0.6368], ["O", 0.3047, 0.685, 0.3081], ["Be", 0.6533, 0.0585, 0.4261], ["Be", 0.1166, 0.232, 0.5237], ["O", 0.4365, 0.6426, 0.7922], ["O", 0.0896, 0.0579, 0.6481], ["O", 0.9409, 0.4012, 0.8797], ["Be", 0.1339, 0.0585, 0.3045], ["O", 0.8841, 0.6627, 0.2638], ["Be", 0.5503, 0.9319, 0.7995], ["Be", 0.171, 0.1859, 0.6086], ["O", 0.4806, 0.7654, 0.4781], ["Be", 0.239, 0.6334, 0.6587], ["O", 0.6654, 0.9257, 0.4324], ["O", 0.41, 0.2931, 0.507], ["O", 0.0495, 0.61, 0.5042], ["O", 0.1022, 0.2462, 0.5819], ["Be", 0.0222, 0.5475, 0.3579], ["Be", 0.9101, 0.6163, 0.6245], ["O", 0.1865, 0.9935, 0.3535], ["O", 0.0338, 0.9383, 0.4354], ["Be", 0.2044, 0.758, 0.4121], ["Be", 0.3502, 0.6977, 0.7897], ["Be", 0.8828, 0.0909, 0.6935], ["Be", 0.7904, 0.9861, 0.8067], ["Be", 0.9683, 0.8987, 0.7841], ["Be", 0.7072, 0.17, 0.8078], ["O", 0.7617, 0.7989, 0.3349], ["Be", 0.703, 0.2874, 0.3219], ["Be", 0.5702, 0.6176, 0.6815], ["O", 0.4656, 0.324, 0.6164], ["Be", 0.5513, 0.2937, 0.2763], ["O", 0.5652, 0.0208, 0.3724], ["Be", 0.7071, 0.8757, 0.3155], ["Be", 0.0871, 0.363, 0.5961], ["Be", 0.2228, 0.0345, 0.6326], ["Be", 0.9402, 0.9809, 0.5288], ["O", 0.0059, 0.4048, 0.7769], ["Be", 0.7407, 0.7196, 0.7536], ["O", 0.4188, 0.8397, 0.7807], ["O", 0.3169, 0.1204, 0.6765], ["O", 0.8489, 0.668, 0.5839], ["O", 0.3456, 0.8326, 0.4191], ["O", 0.9933, 0.2208, 0.3397], ["O", 0.4661, 0.918, 0.5983], ["O", 0.2285, 0.4588, 0.3688], ["Be", 0.3135, 0.1649, 0.4749], ["Be", 0.881, 0.2897, 0.6719], ["O", 0.9919, 0.561, 0.6084], ["O", 0.5687, 0.8392, 0.3126], ["O", 0.2625, 0.14, 0.5823], ["Be", 0.5555, 0.3485, 0.4877], ["O", 0.5468, 0.7699, 0.6232], ["O", 0.2135, 0.0308, 0.2605], ["Be", 0.2716, 0.7902, 0.2989], ["Be", 0.8463, 0.1745, 0.3231], ["Be", 0.4361, 0.7342, 0.3321], ["Be", 0.3351, 0.5294, 0.4106], ["O", 0.5398, 0.0182, 0.4719], ["Be", 0.5623, 0.8743, 0.5833], ["Be", 0.5812, 0.4311, 0.6437], ["O", 0.7742, 0.0274, 0.3254], ["O", 0.8809, 0.7704, 0.7606], ["O", 0.1403, 0.7813, 0.2927], ["O", 0.0172, 0.3843, 0.463], ["O", 0.4373, 0.2648, 0.244], ["O", 0.2101, 0.6232, 0.7815], ["Be", 0.3448, 0.3741, 0.4844], ["Be", 0.1626, 0.4468, 0.492], ["O", 0.5121, 0.1636, 0.7325], ["O", 0.6653, 0.7434, 0.7093], ["O", 0.6491, 0.8814, 0.8063], ["Be", 0.452, 0.3028, 0.8064], ["O", 0.6573, 0.7021, 0.5528], ["O", 0.0344, 0.1006, 0.5009], ["O", 0.8143, 0.2686, 0.3046], ["O", 0.9201, 0.9936, 0.7987], ["Be", 0.3058, 0.8312, 0.6112], ["Be", 0.9402, 0.7982, 0.5646], ["Be", 0.7212, 0.4124, 0.7973], ["O", 0.8672, 0.3972, 0.6965], ["O", 0.6579, 0.919, 0.5383], ["O", 0.0137, 0.1577, 0.7212], ["O", 0.5991, 0.2549, 0.4789], ["Be", 0.0707, 0.2406, 0.2869], ["Be", 0.1268, 0.6501, 0.744], ["Be", 0.7147, 0.8306, 0.5298], ["O", 0.0179, 0.8195, 0.5141], ["O", 0.8331, 0.5166, 0.7663], ["Be", 0.4678, 0.0467, 0.3336], ["Be", 0.6969, 0.6834, 0.3727], ["Be", 0.3911, 0.6385, 0.5048], ["Be", 0.2748, 0.5646, 0.5855], ["Be", 0.6511, 0.4317, 0.3536], ["O", 0.4201, 0.4568, 0.4333], ["Be", 0.4091, 0.2355, 0.5689], ["O", 0.0456, 0.4514, 0.3282], ["O", 0.6378, 0.487, 0.4732], ["Be", 0.0338, 0.1169, 0.7759], ["Be", 0.7931, 0.4772, 0.7004], ["Be", 0.5737, 0.5495, 0.4434], ["Be", 0.7985, 0.9495, 0.4414], ["O", 0.4024, 0.5888, 0.5563], ["Be", 0.0004, 0.4828, 0.6567], ["O", 0.6507, 0.3863, 0.6803], ["Be", 0.0963, 0.5923, 0.5644], ["O", 0.8314, 0.4389, 0.4615], ["Be", 0.9987, 0.7148, 0.3069], ["O", 0.4551, 0.1169, 0.5567], ["O", 0.6327, 0.6869, 0.4242], ["Be", 0.0798, 0.8814, 0.3893], ["O", 0.882, 0.6715, 0.446], ["O", 0.4984, 0.3415, 0.3626], ["Be", 0.2958, 0.027, 0.5552], ["O", 0.6052, 0.9346, 0.6884], ["Be", 0.4837, 0.8352, 0.6589], ["O", 0.1749, 0.193, 0.7939], ["O", 0.9124, 0.052, 0.4122], ["Be", 0.6636, 0.0751, 0.6758], ["O", 0.6909, 0.4071, 0.2922], ["Be", 0.8689, 0.6447, 0.3794], ["Be", 0.3339, 0.1376, 0.2441], ["O", 0.642, 0.6434, 0.7982], ["O", 0.2469, 0.2849, 0.6646], ["O", 0.2848, 0.5733, 0.4628], ["O", 0.2386, 0.4281, 0.7476], ["O", 0.8348, 0.9623, 0.6664], ["H", 0.0612, 0.3422, 0.2164], ["H", 0.9931, 0.5431, 0.2366], ["H", 0.2608, 0.2645, 0.2771], ["H", 0.8989, 0.6851, 0.2273], ["H", 0.9312, 0.3293, 0.8989], ["H", 0.8656, 0.3675, 0.8573], ["H", 0.8857, 0.195, 0.7993], ["H", 0.016, 0.4173, 0.8148]]}, "structure_after_r2scan": {"lattice_angstrom": [[12.271, 0.0, 0.0], [-6.135, 10.627, 0.0], [0.0, 0.0, 25.367]], "sites_fractional": [["Mo", 0.0925, 0.5818, 0.0492], ["Te", 0.7539, 0.242, 0.9796], ["Te", 0.7577, 0.2458, 0.1215], ["Mo", 0.2581, 0.9119, 0.0498], ["Te", 0.9244, 0.5785, 0.9779], ["Te", 0.9247, 0.5807, 0.1192], ["Mo", 0.0915, 0.0799, 0.0496], ["Te", 0.757, 0.7457, 0.978], ["Te", 0.759, 0.7462, 0.1204], ["Mo", 0.2626, 0.412, 0.0509], ["Te", 0.9244, 0.0791, 0.9784], ["Te", 0.9244, 0.0786, 0.1207], ["Mo", 0.4234, 0.744, 0.0502], ["Te", 0.0959, 0.4127, 0.981], ["Te", 0.0922, 0.4133, 0.1188], ["Mo", 0.4244, 0.2446, 0.0507], ["Te", 0.0922, 0.9133, 0.9784], ["Te", 0.0899, 0.9115, 0.1201], ["Mo", 0.5921, 0.5797, 0.0498], ["Te", 0.2598, 0.2458, 0.979], ["Te", 0.2578, 0.2436, 0.1218], ["Mo", 0.7583, 0.9123, 0.0496], ["Te", 0.4253, 0.5786, 0.9789], ["Te", 0.4269, 0.5795, 0.1217], ["Mo", 0.5895, 0.078, 0.0511], ["Te", 0.259, 0.7464, 0.9782], ["Te", 0.2577, 0.7458, 0.1212], ["Mo", 0.7583, 0.4116, 0.0495], ["Te", 0.4248, 0.0789, 0.9793], ["Te", 0.4224, 0.0774, 0.122], ["Mo", 0.9239, 0.746, 0.0486], ["Te", 0.5906, 0.4114, 0.9793], ["Te", 0.5927, 0.4128, 0.121], ["Mo", 0.9226, 0.2439, 0.0497], ["Te", 0.59, 0.9121, 0.9795], ["Te", 0.591, 0.9108, 0.1211], ["O", 0.2663, 0.0458, 0.4949], ["O", 0.7279, 0.5887, 0.3697], ["O", 0.3667, 0.7662, 0.694], ["O", 0.3105, 0.9377, 0.7378], ["O", 0.4438, 0.6963, 0.3903], ["O", 0.6102, 0.1455, 0.6474], ["Be", 0.0275, 0.069, 0.4471], ["O", 0.1336, 0.9704, 0.7863], ["O", 0.6858, 0.3358, 0.3835], ["O", 0.9931, 0.0155, 0.3172], ["Be", 0.3708, 0.2571, 0.6592], ["Be", 0.9394, 0.082, 0.354], ["Be", 0.2149, 0.5876, 0.346], ["O", 0.5599, 0.1972, 0.3114], ["Be", 0.1397, 0.9321, 0.4763], ["O", 0.2516, 0.9381, 0.6004], ["O", 0.7762, 0.209, 0.4378], ["Be", 0.3697, 0.8524, 0.7402], ["O", 0.4273, 0.1038, 0.3934], ["Be", 0.5388, 0.1402, 0.5055], ["Be", 0.5359, 0.6686, 0.5841], ["O", 0.607, 0.4049, 0.8176], ["Be", 0.0299, 0.722, 0.4807], ["Be", 0.1394, 0.181, 0.6932], ["Be", 0.4957, 0.1241, 0.795], ["Be", 0.5853, 0.9233, 0.492], ["O", 0.6309, 0.5755, 0.6369], ["Be", 0.2339, 0.9475, 0.3003], ["Be", 0.1731, 0.8804, 0.7596], ["O", 0.1846, 0.2246, 0.2913], ["O", 0.9702, 0.8002, 0.3537], ["O", 0.8205, 0.1314, 0.8146], ["O", 0.3006, 0.2156, 0.4199], ["Be", 0.5131, 0.0737, 0.6038], ["Be", 0.9079, 0.2847, 0.4527], ["O", 0.7707, 0.3148, 0.8032], ["O", 0.815, 0.1626, 0.693], ["O", 0.8798, 0.6229, 0.6855], ["Be", 0.8413, 0.5287, 0.2815], ["Be", 0.7186, 0.8839, 0.6884], ["Be", 0.0997, 0.3834, 0.3563], ["Be", 0.633, 0.986, 0.3384], ["Be", 0.976, 0.497, 0.4811], ["O", 0.0206, 0.3099, 0.249], ["O", 0.5825, 0.0752, 0.82], ["O", 0.0824, 0.7402, 0.7535], ["O", 0.2183, 0.3571, 0.4936], ["Be", 0.7884, 0.5473, 0.4651], ["O", 0.1326, 0.8254, 0.4347], ["Be", 0.3754, 0.737, 0.436], ["Be", 0.9505, 0.3863, 0.2805], ["Be", 0.3893, 0.0719, 0.7163], ["O", 0.1306, 0.5709, 0.7016], ["O", 0.9271, 0.5861, 0.341], ["O", 0.2672, 0.517, 0.6433], ["Be", 0.912, 0.8744, 0.3297], ["O", 0.9167, 0.4737, 0.2465], ["Be", 0.1587, 0.4966, 0.7558], ["O", 0.3888, 0.1633, 0.812], ["O", 0.1509, 0.6419, 0.3869], ["O", 0.4185, 0.4099, 0.8003], ["O", 0.839, 0.8959, 0.4918], ["Be", 0.4031, 0.3504, 0.3997], ["Be", 0.2413, 0.1061, 0.8022], ["Be", 0.4515, 0.9899, 0.4204], ["Be", 0.3136, 0.4495, 0.6832], ["O", 0.9394, 0.9287, 0.5836], ["Be", 0.57, 0.7766, 0.4286], ["Be", 0.572, 0.5089, 0.8084], ["Be", 0.5895, 0.7363, 0.805], ["Be", 0.404, 0.5345, 0.7619], ["Be", 0.9634, 0.9834, 0.6396], ["Be", 0.6055, 0.2425, 0.6889], ["Be", 0.9317, 0.6761, 0.744], ["O", 0.2526, 0.6998, 0.5989], ["O", 0.3671, 0.9508, 0.3055], ["Be", 0.2736, 0.3425, 0.7858], ["O", 0.1517, 0.4907, 0.5558], ["Be", 0.3024, 0.1057, 0.3888], ["Be", 0.5368, 0.2455, 0.3718], ["Be", 0.926, 0.8283, 0.4693], ["Be", 0.7281, 0.3202, 0.4413], ["O", 0.4556, 0.5347, 0.7054], ["Be", 0.7288, 0.6584, 0.5952], ["Be", 0.8902, 0.4126, 0.7639], ["O", 0.0068, 0.3635, 0.6407], ["O", 0.3137, 0.7001, 0.3099], ["Be", 0.6606, 0.0723, 0.4288], ["Be", 0.1268, 0.2474, 0.5282], ["O", 0.4467, 0.649, 0.7994], ["O", 0.1067, 0.0695, 0.6526], ["O", 0.9412, 0.3803, 0.8825], ["Be", 0.1415, 0.0725, 0.3038], ["O", 0.8944, 0.675, 0.2625], ["Be", 0.5607, 0.938, 0.8105], ["Be", 0.1879, 0.2003, 0.6126], ["O", 0.4866, 0.7781, 0.4803], ["Be", 0.2548, 0.641, 0.6647], ["O", 0.6737, 0.9401, 0.4361], ["O", 0.4183, 0.3091, 0.5094], ["O", 0.0578, 0.6251, 0.5078], ["O", 0.1233, 0.265, 0.587], ["Be", 0.03, 0.5601, 0.3571], ["Be", 0.9218, 0.6275, 0.6289], ["O", 0.1943, 0.0093, 0.3541], ["O", 0.0417, 0.9536, 0.437], ["Be", 0.2101, 0.7703, 0.4132], ["Be", 0.3585, 0.7028, 0.7986], ["Be", 0.9013, 0.1069, 0.6983], ["Be", 0.8039, 0.9931, 0.8124], ["Be", 0.9831, 0.9072, 0.7874], ["Be", 0.7194, 0.1757, 0.8123], ["O", 0.7689, 0.8136, 0.3362], ["Be", 0.7103, 0.3023, 0.3242], ["Be", 0.5857, 0.6267, 0.6837], ["O", 0.4804, 0.3327, 0.6204], ["Be", 0.5596, 0.3019, 0.2743], ["O", 0.5724, 0.0342, 0.3751], ["Be", 0.7149, 0.891, 0.3167], ["Be", 0.1149, 0.3862, 0.6046], ["Be", 0.2345, 0.0433, 0.6342], ["Be", 0.9501, 0.9952, 0.5322], ["O", 0.0164, 0.4099, 0.7807], ["Be", 0.7529, 0.7275, 0.7579], ["O", 0.4274, 0.847, 0.7932], ["O", 0.3345, 0.1234, 0.6778], ["O", 0.8643, 0.6839, 0.5886], ["O", 0.3518, 0.8459, 0.4211], ["O", 0.0025, 0.2344, 0.3404], ["O", 0.4654, 0.9305, 0.5954], ["O", 0.2373, 0.4735, 0.3693], ["Be", 0.3212, 0.1822, 0.4766], ["Be", 0.893, 0.2991, 0.6751], ["O", 0.0044, 0.5724, 0.6132], ["O", 0.5765, 0.8546, 0.3145], ["O", 0.2752, 0.1535, 0.5851], ["Be", 0.5635, 0.3639, 0.4901], ["O", 0.5363, 0.766, 0.6232], ["O", 0.2176, 0.0404, 0.2597], ["Be", 0.2797, 0.8046, 0.3009], ["Be", 0.8548, 0.1891, 0.3258], ["Be", 0.4449, 0.7492, 0.3338], ["Be", 0.3416, 0.5433, 0.4118], ["O", 0.5465, 0.0313, 0.4747], ["Be", 0.5586, 0.8803, 0.5879], ["Be", 0.5973, 0.4371, 0.6481], ["O", 0.7822, 0.0421, 0.3277], ["O", 0.8928, 0.7779, 0.7654], ["O", 0.1485, 0.7954, 0.2953], ["O", 0.0241, 0.3995, 0.4671], ["O", 0.4479, 0.2682, 0.2398], ["O", 0.2185, 0.6283, 0.7884], ["Be", 0.3539, 0.393, 0.4882], ["Be", 0.1687, 0.4601, 0.4946], ["O", 0.5255, 0.1606, 0.7363], ["O", 0.6826, 0.7532, 0.7114], ["O", 0.6612, 0.8878, 0.8139], ["Be", 0.4643, 0.3097, 0.8109], ["O", 0.6676, 0.7126, 0.5575], ["O", 0.0435, 0.1158, 0.5045], ["O", 0.8216, 0.2828, 0.3083], ["O", 0.9343, 0.0019, 0.8028], ["Be", 0.3141, 0.8482, 0.6011], ["Be", 0.9537, 0.8134, 0.5677], ["Be", 0.7328, 0.4185, 0.8013], ["O", 0.88, 0.4063, 0.7005], ["O", 0.6595, 0.9256, 0.5434], ["O", 0.0311, 0.1718, 0.7261], ["O", 0.606, 0.2696, 0.4806], ["Be", 0.0731, 0.2477, 0.2857], ["Be", 0.1377, 0.6556, 0.7496], ["Be", 0.7216, 0.842, 0.5341], ["O", 0.0262, 0.8348, 0.5156], ["O", 0.8455, 0.5234, 0.7712], ["Be", 0.4751, 0.0608, 0.3355], ["Be", 0.7044, 0.6985, 0.374], ["Be", 0.3959, 0.6495, 0.505], ["Be", 0.2854, 0.577, 0.5868], ["Be", 0.6568, 0.4467, 0.3541], ["O", 0.4273, 0.4725, 0.4358], ["Be", 0.422, 0.2491, 0.5715], ["O", 0.0548, 0.4651, 0.3267], ["O", 0.6458, 0.5023, 0.4753], ["Be", 0.0484, 0.1262, 0.7804], ["Be", 0.8043, 0.4838, 0.705], ["Be", 0.5811, 0.5642, 0.4455], ["Be", 0.8073, 0.9648, 0.4447], ["O", 0.4082, 0.5924, 0.5547], ["Be", 0.013, 0.4926, 0.6613], ["O", 0.6611, 0.3887, 0.6864], ["Be", 0.1054, 0.6019, 0.5682], ["O", 0.8395, 0.454, 0.4634], ["Be", 0.0061, 0.7273, 0.307], ["O", 0.4647, 0.1331, 0.5586], ["O", 0.6412, 0.7018, 0.4262], ["Be", 0.0866, 0.896, 0.3899], ["O", 0.8897, 0.6862, 0.4476], ["O", 0.5037, 0.3566, 0.3641], ["Be", 0.3034, 0.0435, 0.5555], ["O", 0.6231, 0.9376, 0.6897], ["Be", 0.4988, 0.817, 0.672], ["O", 0.1899, 0.2013, 0.7981], ["O", 0.9209, 0.0659, 0.4146], ["Be", 0.6755, 0.079, 0.6773], ["O", 0.6966, 0.4196, 0.2929], ["Be", 0.8766, 0.6579, 0.3798], ["Be", 0.3376, 0.1457, 0.2408], ["O", 0.653, 0.6508, 0.8021], ["O", 0.266, 0.2936, 0.6708], ["O", 0.2897, 0.5873, 0.4636], ["O", 0.2517, 0.4373, 0.7518], ["O", 0.8576, 0.9771, 0.6733], ["H", 0.0442, 0.3313, 0.2125], ["H", 0.9852, 0.541, 0.2275], ["H", 0.2654, 0.2776, 0.275], ["H", 0.9105, 0.6978, 0.226], ["H", 0.9333, 0.2988, 0.8881], ["H", 0.8687, 0.3609, 0.8596], ["H", 0.8975, 0.2005, 0.8004], ["H", 0.0244, 0.4192, 0.8189]]}, "definitions": "The barrier for holes is the channel's valence edge less the insulator's, and that for electrons is the insulator's conduction edge less the channel's. By our own rule, the glass's valence edge passes over one filled level for every 20 anions, which in oxides usually puts it 0.2 to 0.7 eV under the highest, and with nitrogen can put it further. Its conduction edge passes over up to as many empty levels that are spread over fewer than ten atoms.", "run_times": ["r²SCAN and HSE06 on the channel in our DFT code, 2 runs (3 to 12 atoms): 17 to 235 s each on 16 vCPUs (AMD EPYC, Intel Xeon).", "melt, quench and vibrations of the glass with PET-MAD, 6 runs (152 atoms): 3,662 to 5,825 s each on 4 vCPUs (AMD EPYC).", "r²SCAN relaxation of the glass in our DFT code, 6 runs (152 atoms): 61 to 230 s each on 16 vCPUs (AMD EPYC, Intel Xeon).", "levels of the glass in our DFT code, once with HSE06 and twice with dielectric-dependent PBE0, 6 runs (152 atoms): 126 to 235 s each on 16 vCPUs (AMD EPYC, Intel Xeon).", "melt and quench of the film with PET-MAD, 16 runs (220 atoms): 1,526 to 5,645 s each on 4 vCPUs (AMD EPYC, Intel Xeon).", "relaxation of the sheet on the film with PET-MAD and D3, 16 runs (256 atoms): 835 to 1,435 s each on 4 vCPUs (AMD EPYC).", "r²SCAN+rVV10 relaxation of the stack in our DFT code, 16 runs (256 atoms): 81 to 168 s each on 16 vCPUs (AMD EPYC)."]}